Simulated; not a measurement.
{"series": "Responses to fields and strains: GaN with 8 Gd on cation sites, in a cell of 48 formula units, as a film", "what_changes": "the strain", "about": "These values are gathered from the members' own records, and the series may have further members that aren't given here. A pair of members is compared in the methods that have both. The methods disagree on it if two put it in opposite orders, each by more than any stated margin, and it's otherwise too close to tell if one is within that margin. Signs are counted likewise. A percentage is null where the mean size is within the margin. Agreement between methods doesn't show that they're right.", "quantities": [{"quantity": "the wurtzite phase's static permittivity along c", "methods_and_checks": ["DFT, for one domain at 0 K, from structures that the learned potential PET-MAD proposed. Each functional has its own relaxations. Against measurements, the static permittivity of stress-free cells in r²SCAN+rVV10 had errors of +0 to +1% (2 values) in GaN."], "members": [{"member": "-3%", "r²SCAN+rVV10": 11.93, "r²SCAN": 12.03, "PBEsol": 12.56, "LDA": 12.14}, {"member": "-2%", "r²SCAN+rVV10": 12.09, "r²SCAN": 12.2, "PBEsol": 12.74, "LDA": 12.31}, {"member": "-1%", "r²SCAN+rVV10": 12.33, "r²SCAN": 12.44, "PBEsol": 13.01, "LDA": 12.56}, {"member": "0%", "r²SCAN+rVV10": 12.64, "r²SCAN": 12.74, "PBEsol": 13.36, "LDA": 12.9}, {"member": "1%", "r²SCAN+rVV10": 12.99, "r²SCAN": 13.09, "PBEsol": 13.78, "LDA": 13.3}, {"member": "2%", "r²SCAN+rVV10": 13.35, "r²SCAN": 13.44, "PBEsol": 14.23, "LDA": 13.73}, {"member": "3%", "r²SCAN+rVV10": 13.67, "r²SCAN": 13.76, "PBEsol": 14.67, "LDA": 14.14}], "agreement": {"margin": 0.05, "all methods": {"on_each_member's_sign": {"agree": 7, "disagree": 0}, "on_each_pair's_order": {"agree": 21, "disagree": 0}}, "r²SCAN against r²SCAN+rVV10": {"on_each_member's_sign": {"agree": 7, "disagree": 0}, "on_each_pair's_order": {"agree": 21, "disagree": 0}, "mean_difference": 0.1, "mean_absolute_difference_as_percent_of_the_mean_size": 0.8, "mean_absolute_difference_in_changes_between_members_as_percent_of_their_mean_size": 1.2}, "PBEsol against r²SCAN+rVV10": {"on_each_member's_sign": {"agree": 7, "disagree": 0}, "on_each_pair's_order": {"agree": 21, "disagree": 0}, "mean_difference": 0.764, "mean_absolute_difference_as_percent_of_the_mean_size": 6.0, "mean_absolute_difference_in_changes_between_members_as_percent_of_their_mean_size": 20.0}, "LDA against r²SCAN+rVV10": {"on_each_member's_sign": {"agree": 7, "disagree": 0}, "on_each_pair's_order": {"agree": 21, "disagree": 0}, "mean_difference": 0.297, "mean_absolute_difference_as_percent_of_the_mean_size": 2.3, "mean_absolute_difference_in_changes_between_members_as_percent_of_their_mean_size": 14.0}}}, {"quantity": "the wurtzite phase's e33, in C/m²", "methods_and_checks": ["DFT, for one domain at 0 K, from structures that the learned potential PET-MAD proposed. Each functional has its own relaxations. This quantity wasn't checked against measurements in GaN."], "members": [{"member": "-3%", "r²SCAN+rVV10": 0.55, "r²SCAN": 0.49, "PBEsol": 0.51, "LDA": 0.57}, {"member": "-2%", "r²SCAN+rVV10": 0.76, "r²SCAN": 0.7, "PBEsol": 0.74, "LDA": 0.8}, {"member": "-1%", "r²SCAN+rVV10": 0.99, "r²SCAN": 0.92, "PBEsol": 0.97, "LDA": 1.04}, {"member": "0%", "r²SCAN+rVV10": 1.2, "r²SCAN": 1.14, "PBEsol": 1.2, "LDA": 1.27}, {"member": "1%", "r²SCAN+rVV10": 1.4, "r²SCAN": 1.34, "PBEsol": 1.42, "LDA": 1.5}, {"member": "2%", "r²SCAN+rVV10": 1.58, "r²SCAN": 1.51, "PBEsol": 1.61, "LDA": 1.69}, {"member": "3%", "r²SCAN+rVV10": 1.71, "r²SCAN": 1.65, "PBEsol": 1.77, "LDA": 1.84}], "agreement": {"margin": 0.015, "all methods": {"on_each_member's_sign": {"agree": 7, "disagree": 0}, "on_each_pair's_order": {"agree": 21, "disagree": 0}}, "r²SCAN against r²SCAN+rVV10": {"on_each_member's_sign": {"agree": 7, "disagree": 0}, "on_each_pair's_order": {"agree": 21, "disagree": 0}, "mean_difference": -0.0629, "mean_absolute_difference_as_percent_of_the_mean_size": 5.4, "mean_absolute_difference_in_changes_between_members_as_percent_of_their_mean_size": 0.9}, "PBEsol against r²SCAN+rVV10": {"on_each_member's_sign": {"agree": 7, "disagree": 0}, "on_each_pair's_order": {"agree": 21, "disagree": 0}, "mean_difference": 0.00429, "mean_absolute_difference_as_percent_of_the_mean_size": 2.3, "mean_absolute_difference_in_changes_between_members_as_percent_of_their_mean_size": 8.0}, "LDA against r²SCAN+rVV10": {"on_each_member's_sign": {"agree": 7, "disagree": 0}, "on_each_pair's_order": {"agree": 21, "disagree": 0}, "mean_difference": 0.0743, "mean_absolute_difference_as_percent_of_the_mean_size": 6.3, "mean_absolute_difference_in_changes_between_members_as_percent_of_their_mean_size": 9.4}}}, {"quantity": "the wurtzite phase's d33 with its plane clamped, in pm/V", "methods_and_checks": ["DFT, for one domain at 0 K, from structures that the learned potential PET-MAD proposed. Each functional has its own relaxations. This quantity wasn't checked against measurements in GaN."], "members": [{"member": "-3%", "r²SCAN+rVV10": 1.6, "r²SCAN": 1.45, "PBEsol": 1.59, "LDA": 1.67}, {"member": "-2%", "r²SCAN+rVV10": 2.38, "r²SCAN": 2.21, "PBEsol": 2.42, "LDA": 2.47}, {"member": "-1%", "r²SCAN+rVV10": 3.24, "r²SCAN": 3.06, "PBEsol": 3.38, "LDA": 3.39}, {"member": "0%", "r²SCAN+rVV10": 4.17, "r²SCAN": 3.97, "PBEsol": 4.43, "LDA": 4.41}, {"member": "1%", "r²SCAN+rVV10": 5.1, "r²SCAN": 4.9, "PBEsol": 5.51, "LDA": 5.45}, {"member": "2%", "r²SCAN+rVV10": 5.97, "r²SCAN": 5.77, "PBEsol": 6.56, "LDA": 6.42}, {"member": "3%", "r²SCAN+rVV10": 6.72, "r²SCAN": 6.55, "PBEsol": 7.5, "LDA": 7.26}], "agreement": {"margin": 0.05, "all methods": {"on_each_member's_sign": {"agree": 7, "disagree": 0}, "on_each_pair's_order": {"agree": 21, "disagree": 0}}, "r²SCAN against r²SCAN+rVV10": {"on_each_member's_sign": {"agree": 7, "disagree": 0}, "on_each_pair's_order": {"agree": 21, "disagree": 0}, "mean_difference": -0.181, "mean_absolute_difference_as_percent_of_the_mean_size": 4.4, "mean_absolute_difference_in_changes_between_members_as_percent_of_their_mean_size": 1.0}, "PBEsol against r²SCAN+rVV10": {"on_each_member's_sign": {"agree": 7, "disagree": 0}, "on_each_pair's_order": {"agree": 21, "disagree": 0}, "mean_difference": 0.316, "mean_absolute_difference_as_percent_of_the_mean_size": 7.6, "mean_absolute_difference_in_changes_between_members_as_percent_of_their_mean_size": 15.3}, "LDA against r²SCAN+rVV10": {"on_each_member's_sign": {"agree": 7, "disagree": 0}, "on_each_pair's_order": {"agree": 21, "disagree": 0}, "mean_difference": 0.27, "mean_absolute_difference_as_percent_of_the_mean_size": 6.5, "mean_absolute_difference_in_changes_between_members_as_percent_of_their_mean_size": 9.5}}}, {"quantity": "the wurtzite phase's thickness coupling kt², in %", "methods_and_checks": ["DFT, for one domain at 0 K, from structures that the learned potential PET-MAD proposed. Each functional has its own relaxations. This quantity wasn't checked against measurements in GaN."], "members": [{"member": "-3%", "r²SCAN+rVV10": 0.8, "r²SCAN": 0.7, "PBEsol": 0.7, "LDA": 0.9}, {"member": "-2%", "r²SCAN+rVV10": 1.7, "r²SCAN": 1.4, "PBEsol": 1.6, "LDA": 1.8}, {"member": "-1%", "r²SCAN+rVV10": 2.8, "r²SCAN": 2.5, "PBEsol": 2.8, "LDA": 3.1}, {"member": "0%", "r²SCAN+rVV10": 4.3, "r²SCAN": 3.8, "PBEsol": 4.3, "LDA": 4.7}, {"member": "1%", "r²SCAN+rVV10": 5.9, "r²SCAN": 5.3, "PBEsol": 6.0, "LDA": 6.5}, {"member": "2%", "r²SCAN+rVV10": 7.4, "r²SCAN": 6.8, "PBEsol": 7.8, "LDA": 8.2}, {"member": "3%", "r²SCAN+rVV10": 8.7, "r²SCAN": 8.2, "PBEsol": 9.3, "LDA": 9.6}], "agreement": {"margin": 0.15, "all methods": {"on_each_member's_sign": {"agree": 7, "disagree": 0}, "on_each_pair's_order": {"agree": 21, "disagree": 0}}, "r²SCAN against r²SCAN+rVV10": {"on_each_member's_sign": {"agree": 7, "disagree": 0}, "on_each_pair's_order": {"agree": 21, "disagree": 0}, "mean_difference": -0.414, "mean_absolute_difference_as_percent_of_the_mean_size": 9.2, "mean_absolute_difference_in_changes_between_members_as_percent_of_their_mean_size": 6.0}, "PBEsol against r²SCAN+rVV10": {"on_each_member's_sign": {"agree": 7, "disagree": 0}, "on_each_pair's_order": {"agree": 21, "disagree": 0}, "mean_difference": 0.129, "mean_absolute_difference_as_percent_of_the_mean_size": 4.1, "mean_absolute_difference_in_changes_between_members_as_percent_of_their_mean_size": 8.4}, "LDA against r²SCAN+rVV10": {"on_each_member's_sign": {"agree": 7, "disagree": 0}, "on_each_pair's_order": {"agree": 21, "disagree": 0}, "mean_difference": 0.457, "mean_absolute_difference_as_percent_of_the_mean_size": 10.1, "mean_absolute_difference_in_changes_between_members_as_percent_of_their_mean_size": 10.7}}}, {"quantity": "the wurtzite phase's C33, in GPa", "methods_and_checks": ["DFT, for one domain at 0 K, from structures that the learned potential PET-MAD proposed. Each functional has its own relaxations. Against measurements, the stiffness of stress-free cells in r²SCAN+rVV10 had errors of −2 to +5% (5 values) in GaN."], "members": [{"member": "-3%", "r²SCAN+rVV10": 340.0, "r²SCAN": 336.0, "PBEsol": 322.0, "LDA": 344.0}, {"member": "-2%", "r²SCAN+rVV10": 322.0, "r²SCAN": 318.0, "PBEsol": 304.0, "LDA": 324.0}, {"member": "-1%", "r²SCAN+rVV10": 304.0, "r²SCAN": 301.0, "PBEsol": 287.0, "LDA": 306.0}, {"member": "0%", "r²SCAN+rVV10": 289.0, "r²SCAN": 286.0, "PBEsol": 271.0, "LDA": 289.0}, {"member": "1%", "r²SCAN+rVV10": 275.0, "r²SCAN": 273.0, "PBEsol": 258.0, "LDA": 275.0}, {"member": "2%", "r²SCAN+rVV10": 264.0, "r²SCAN": 262.0, "PBEsol": 246.0, "LDA": 263.0}, {"member": "3%", "r²SCAN+rVV10": 255.0, "r²SCAN": 252.0, "PBEsol": 237.0, "LDA": 254.0}], "agreement": {"margin": 1.5, "all methods": {"on_each_member's_sign": {"agree": 7, "disagree": 0}, "on_each_pair's_order": {"agree": 21, "disagree": 0}}, "r²SCAN against r²SCAN+rVV10": {"on_each_member's_sign": {"agree": 7, "disagree": 0}, "on_each_pair's_order": {"agree": 21, "disagree": 0}, "mean_difference": -3.0, "mean_absolute_difference_as_percent_of_the_mean_size": 1.0, "mean_absolute_difference_in_changes_between_members_as_percent_of_their_mean_size": 2.5}, "PBEsol against r²SCAN+rVV10": {"on_each_member's_sign": {"agree": 7, "disagree": 0}, "on_each_pair's_order": {"agree": 21, "disagree": 0}, "mean_difference": -17.7, "mean_absolute_difference_as_percent_of_the_mean_size": 6.1, "mean_absolute_difference_in_changes_between_members_as_percent_of_their_mean_size": 1.2}, "LDA against r²SCAN+rVV10": {"on_each_member's_sign": {"agree": 7, "disagree": 0}, "on_each_pair's_order": {"agree": 21, "disagree": 0}, "mean_difference": 0.857, "mean_absolute_difference_as_percent_of_the_mean_size": 0.5, "mean_absolute_difference_in_changes_between_members_as_percent_of_their_mean_size": 5.8}}}]}